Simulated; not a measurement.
{"formula": "C16H14F3N5O", "space_group": "P2_1", "property": "refractive index and optical absorption", "method": {"name": "r²SCAN+rVV10 by independent particles, moved to HSE06's gap, without excitons, local fields, phonons or spin–orbit coupling", "program": "dft", "known_error": "In our tests on three crystals of molecules or rare-gas atoms the refractive index was 6 to 9% too high, partly because their relaxed cells are denser than the measured ones."}, "notes": ["Local fields, which are strong in a molecule or a molecular ion, would lower the index most along its bonds, and can halve the birefringence, though they hardly changed a carbonate's.", "The onsets rest on HSE06's gap, which is too narrow in such crystals, and leave out excitons, which lower a real edge and so take back much of that error, or reverse it. In our two tests, that gap lay 0.3 and 0.4 eV above the measured edge of absorption.", "Coordinates of k are in the reciprocal axes of the conventional cell.", "The remaining notes are on the crystal's structure and ground state.", "In a crystal of molecules, the gap in r²SCAN+rVV10 was typically 35 to 45% narrower than by G₀W₀ in our tests."], "values": {"refractive_index_at_long_wavelengths": 1.7, "electronic_permittivity": 2.89, "refractive_index_at_589_nm": 1.73, "refractive_index_at_589_nm_by_polarisation": {"at 28° from a": 1.58, "along b": 1.8, "at 17° from c": 1.81}, "birefringence_at_long_wavelengths": 0.215, "birefringence_at_589_nm": 0.234, "abbe_number": 30, "onset_of_direct_absorption_at_1_per_μm_eV": 4.5, "onset_above_band_gap_eV": 0.03, "onset_of_direct_absorption_at_10_per_μm_eV": 4.52, "direct_absorption_at_589_nm_per_μm": 0, "efficiency_of_an_ideal_solar_cell_0.5_μm_thick_by_direct_absorption_percent": 0.0}, "structure": {"cell": {"a": 7.117, "b": 8.245, "c": 12.887, "beta": 101.24}, "sites": [["C", "2a", 0.0373, 0, 0.4941], ["C", "2a", 0.0896, 0.2028, 0.9127], ["C", "2a", 0.1036, 0.0544, 0.8647], ["C", "2a", 0.1375, 0.5866, 0.6861], ["C", "2a", 0.1612, 0.3358, 0.8677], ["C", "2a", 0.1817, 0.037, 0.7756], ["C", "2a", 0.2346, 0.8441, 0.4435], ["C", "2a", 0.246, 0.3268, 0.7794], ["C", "2a", 0.2536, 0.174, 0.7345], ["C", "2a", 0.3123, 0.4753, 0.7267], ["C", "2a", 0.332, 0.4848, 0.2493], ["C", "2a", 0.3427, 0.319, 0.3901], ["C", "2a", 0.366, 0.9655, 0.1431], ["C", "2a", 0.4075, 0.3612, 0.1977], ["C", "2a", 0.4659, 0.5734, 0.8047], ["C", "2a", 0.4549, 0.2138, 0.2484], ["H", "2a", 0.0238, 0.2156, 0.9811], ["H", "2a", 0.0483, 0.5683, 0.4606], ["H", "2a", 0.0735, 0.6289, 0.7516], ["H", "2a", 0.185, 0.9205, 0.7377], ["H", "2a", 0.1828, 0.6907, 0.6446], ["H", "2a", 0.3147, 0.1628, 0.6644], ["H", "2a", 0.2596, 0.0375, 0.0903], ["H", "2a", 0.2986, 0.602, 0.2117], ["H", "2a", 0.3478, 0.7572, 0.4437], ["H", "2a", 0.3158, 0.3006, 0.4693], ["H", "2a", 0.2967, 0.9113, 0.2032], ["H", "2a", 0.3974, 0.6232, 0.8665], ["H", "2a", 0.4163, 0.8703, 0.0963], ["H", "2a", 0.4675, 0.5082, 0.6211], ["O", "2a", 0.3866, 0.4195, 0.6393], ["N", "2a", -0.0088, 0.5029, 0.612], ["N", "2a", 0.1345, 0.902, 0.3542], ["N", "2a", 0.1811, 0.9011, 0.5324], ["N", "2a", 0.2975, 0.4634, 0.3464], ["N", "2a", 0.4198, 0.196, 0.3463], ["F", "2a", 0.0353, 0.9212, 0.9062], ["F", "2a", 0.1432, 0.4822, 0.9122], ["F", "2a", 0.4369, 0.3847, 0.0992]], "relaxed_in": "r²SCAN+rVV10", "starting_structure": "a measured one from the Crystallography Open Database"}, "ground_state": {"method": "r²SCAN+rVV10", "program": "dft", "energy_above_hull_meV_per_atom": 327, "magnetic_order": "none"}, "notes_on_the_results": {"notes": ["Every transition is moved up by 0.93 eV, which makes the least direct gap 4.50 eV, as in HSE06. The band gap in HSE06 is 4.47 eV, and without phonons nothing is absorbed between the two.", "The transition across r²SCAN+rVV10's least direct gap, at the zone-boundary point k = (0.5, 0, −0.5), is weak: its Kane energy 2|p|²/m is 0.03 eV, as a mean over polarisations. The first transition at that point whose mean Kane energy is 1 eV or more lies 1.18 eV higher. But absorption is strong just above that gap, so the transition across the least direct gap doesn't describe the edge.", "Some polarisation reaches 1 per μm at 4.50 eV, and at 5.00 eV all of them do, a spread of 0.50 eV. The first polarisation lies along b and the last nearly perpendicular to the ab plane, 90° apart. In between, the strongest absorption falls back to 0.00 per μm, at 4.68 eV.", "Up to 11 eV, the mean ε₂, smoothed by 0.1 eV, has 6 peaks, of which the lowest in energy and the most prominent are 0.73 at 5.2 eV, 3.9 at 5.7 eV, 4.0 at 6.3 eV and 2.2 at 7.6 eV.", "The remaining notes are on the crystal's structure and ground state.", "Its volume ends 8% smaller than in the measured structure from which it began. The calculation leaves out thermal and zero-point expansion."]}, "run_times": {"this_property": ["HSE06 single point with band energies (78 atoms, 12 k-points, bands at 8 k-points): 1.9 min on 32 vCPUs (Intel Xeon).", "r²SCAN+rVV10 single point with independent-particle optics (78 atoms, 24 k-points, 313 bands, k·p interpolation between the k-points): 2.1 min on 16 vCPUs (Intel Xeon).", "r²SCAN+rVV10 single point with independent-particle optics (78 atoms, 24 k-points, 1 k-point for the optics, 116 empty bands): 67 s on 16 vCPUs (Intel Xeon).", "Together these used 1.9 vCPU-hours."]}}